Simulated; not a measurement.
{"formula": "HfTa2Nb3", "space_group": "P4/mmm", "property": "Bader charges", "method": {"name": "r²SCAN, with Bader's analysis of the density", "program": "our DFT code", "known_error": "In our tests on over 100 crystals, our DFT code's and VASP's mean charges of an element differed by 0.01 e in the median, and by about 0.3 e at most, in perchlorates, where our DFT code's match a calculation with all the electrons."}, "notes": ["Sites are numbered by element in the order of the structure's list, and are given only where an element's atoms differ by 0.05 e or more.", "A Bader charge is not an oxidation state: in a salt it's usually smaller, and in an alloy it also counts how the atoms share the space.", "Our own script averages the atoms' charges, and gives any maximum of the density on a bond between two like atoms of a non-metal or metalloid to those atoms.", "Electrons between the atoms, as in an electride, count as an atom's unless the density has a maximum there.", "The values leave out spin–orbit coupling."], "values": {"mean_charges_e": {"Hf": 0.64, "Ta": -0.14, "Nb": -0.12}, "charges_of_unlike_sites_e": {"Nb1": 0.15, "Nb2": -0.25}, "mean_basin_volumes_Å3": {"Hf": 17.8, "Ta": 19.0, "Nb": 18.8}}, "structure": {"cell": {"a": 3.335, "c": 10.084}, "sites": [["Hf", "1a", 0, 0, 0], ["Ta", "2g", 0, 0, 0.3364], ["Nb", "1d", 0.5, 0.5, 0.5], ["Nb", "2h", 0.5, 0.5, 0.1825]], "relaxed_in": "r²SCAN", "starting_structure": "a calculated one from the Alexandria database"}, "ground_state": {"method": "r²SCAN", "program": "our DFT code", "energy_above_hull_meV_per_atom": 52, "magnetic_order": "none"}, "run_times": {"this_property": ["Our DFT code, r²SCAN single point with Bader charges (6 atoms, 768 k-points): 28 s on 4 vCPUs (AMD EPYC)."]}}